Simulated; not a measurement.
{"formula": "Fe2Ni5Pd2", "space_group": "C2/m", "property": "band gap", "method": {"name": "HSE06, without phonons or spin–orbit coupling", "program": "dft", "known_error": "In our tests HSE06 closed several narrow gaps, of up to 0.3 eV, and an optical one of 0.75 eV. A zero can also be false where the real crystal has a lower symmetry."}, "notes": ["The remaining notes are on the crystal's structure and ground state.", "r²SCAN puts the magnetic metals Cr, Fe and Co too low in energy beside many of their compounds, so one that has been made can seem unstable, most of all where that element is among its competing phases.", "r²SCAN can give a metal moments that are too large, or that the real one lacks, and can choose the wrong order."], "structure": {"cell": {"a": 10.915, "b": 3.574, "c": 5.793, "beta": 108.42}, "sites": [["Fe", "4i", 0.4384, 0, 0.681], ["Ni", "2a", 0, 0, 0], ["Ni", "4i", 0.2157, 0, 0.327], ["Ni", "4i", 0.3341, 0, 0.9916], ["Pd", "4i", 0.1135, 0, 0.6725]], "relaxed_in": "r²SCAN", "starting_structure": "a calculated one from the Alexandria database"}, "values": {"band_gap_eV": 0.0}, "ground_state": {"method": "r²SCAN", "program": "dft", "energy_above_hull_meV_per_atom": 69, "band_gap_eV": 0.0, "magnetic_order": "ferromagnetic"}, "notes_on_the_results": {"notes": ["Neither spin has a gap at the Fermi level in HSE06."]}, "run_times": {"this_property": ["HSE06 single point with band energies (9 atoms, 196 k-points, bands at 14 k-points, spin-polarised): 3.4 min on 16 vCPUs (Intel Xeon).", "HSE06 single point (9 atoms, 196 k-points, spin-polarised): 3.3 min on 16 vCPUs (Intel Xeon).", "Together these used 1.8 vCPU-hours."]}}